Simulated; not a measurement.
{"formula": "Rb3Au3Bi2", "space_group": "R-3m", "property": "band gap", "method": {"name": "HSE06, without phonons or spin–orbit coupling, but for the values that name the coupling", "program": "dft", "known_error": "In our tests on 56 compounds of Tl, Pb or Bi, HSE06 without spin–orbit coupling missed the measured gap by 0.5 eV on average, and was usually too wide."}, "notes": ["HSE06's band edges were sought on its k-mesh, at points where the ground state's bands lie at or near their edges, and where its own levels pointed to a narrower gap. So a place that symmetry doesn't fix is usually taken from those bands, and is only rough.", "The change that spin–orbit coupling makes to the gap is from HSE06 made self-consistent with it.", "In our tests on 16 gaps under 4 eV, HSE06 with the coupling was 0.2 eV narrower than measured on average, and it can be 1 eV narrower in an ionic crystal.", "Coordinates of k are in the reciprocal axes of the conventional cell."], "values": {"band_gap_eV": 1.36, "gap_type": "indirect", "valence_top_at": "near k = (0.18, 0.41, 1)", "conduction_bottom_at": "zone-boundary point k = (0, 0, 1.5)", "least_direct_gap_eV": 1.63, "least_direct_gap_at": "zone-boundary point k = (0, 0.5, 1)", "band_gap_with_spin_orbit_eV": 1.17, "least_direct_gap_with_spin_orbit_eV": 1.36}, "structure": {"cell": {"a": 6.427, "c": 22.165}, "sites": [["Rb", "3a", 0, 0, 0], ["Rb", "6c", 0, 0, 0.4219], ["Au", "9d", 0.5, 0, 0.5], ["Bi", "6c", 0, 0, 0.2586]], "relaxed_in": "r²SCAN+rVV10", "starting_structure": "a calculated one, made by putting other elements into a structure from the Materials Project or the Crystallography Open Database and relaxing it with the learned potential PET-OMat"}, "ground_state": {"method": "r²SCAN+rVV10", "program": "dft", "energy_above_hull_meV_per_atom": 0, "band_gap_eV": 1.13, "band_gap_with_spin_orbit_eV": 0.95, "magnetic_order": "none"}, "run_times": {"this_property": ["HSE06 single point with band energies, 2 runs (8 atoms): 12 s (16 k-points, bands at 3 k-points) and 47 s (108 k-points, bands at 4 k-points) on 16 vCPUs (AMD EPYC).", "HSE06+SOC single point with band energies (8 atoms, 16 k-points, bands at 3 k-points): 74 s on 16 vCPUs (AMD EPYC).", "Together these used 35 vCPU-minutes."]}}